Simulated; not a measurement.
{"formula": "YAsSe4", "space_group": "P-1", "property": "electric field gradients and quadrupole couplings", "method": {"name": "r²SCAN+rVV10", "program": "dft", "known_error": "In our tests on 74 crystals, 83 quadrupole couplings of various elements lay typically 10% from the measured ones, and within 25% four times in five, though small ones can be far off."}, "notes": ["The gradients are for atoms at rest. Vzz is the tensor's principal value of largest size. A coupling is the size of eQVzz/h, for the isotope's tabulated quadrupole moment Q (Stone, IAEA, INDC(NDS)-0833, 2021). A site's number counts its element's sites in the structure's order."], "caution": "The crystal's structure or ground state is in some doubt; see the notes after the results.", "values": {"sites": {"Y": {"Vzz_1e21_V_per_m2": -2.98, "asymmetry": 0.55}, "As": {"Vzz_1e21_V_per_m2": -3.43, "asymmetry": 0.34, "Vzz_axis": "towards a neighbouring Se", "isotope": "75As", "quadrupole_coupling_size_MHz": 25.8, "highest_NQR_line_MHz": 13.2}, "Se1": {"Vzz_1e21_V_per_m2": 46.6, "asymmetry": 0.1}, "Se2": {"Vzz_1e21_V_per_m2": 47.7, "asymmetry": 0.05}, "Se3": {"Vzz_1e21_V_per_m2": 52.7, "asymmetry": 0.1}, "Se4": {"Vzz_1e21_V_per_m2": 46.4, "asymmetry": 0.11}}}, "structure": {"cell": {"a": 6.843, "b": 6.978, "c": 7.058, "alpha": 83.64, "beta": 88.18, "gamma": 80.56}, "sites": [["Y", "2i", 0.2062, 0.1982, 0.0683], ["As", "2i", 0.3092, 0.7707, 0.7927], ["Se", "2i", 0.0672, 0.0501, 0.7336], ["Se", "2i", 0.1104, 0.5332, 0.7601], ["Se", "2i", 0.412, 0.2591, 0.3959], ["Se", "2i", 0.4028, 0.772, 0.1101]], "relaxed_in": "r²SCAN+rVV10", "starting_structure": "a calculated one from the Alexandria database"}, "ground_state": {"method": "r²SCAN+rVV10", "program": "dft", "energy_above_hull_meV_per_atom": 97, "magnetic_order": "none"}, "notes_on_the_results": {"notes": ["By Löwdin's projections, As's p orbital along the axis of Vzz holds 0.97 electrons, and the two across it 0.96 each on average. These counts move charge from anions to cations, so they compare only between sites with like neighbours, and to about 0.03 electron. In our tests an imbalance of under 0.2 electron followed the gradient poorly.", "The remaining notes are on the crystal's structure and ground state.", "At its size, the gap in r²SCAN+rVV10 is typically 20 to 40% too narrow, by our tests, and can be under half the real one."]}, "run_times": {"this_property": ["r²SCAN+rVV10 single point with electric field gradients (12 atoms, 140 k-points): 16 s on 16 vCPUs (AMD EPYC).", "r²SCAN+rVV10 single point (12 atoms, 140 k-points): 25 s on 16 vCPUs (AMD EPYC).", "Together these used 11 vCPU-minutes."]}}